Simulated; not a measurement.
{"formula": "LiYF4", "space_group": "I4_1/a", "property": "a first look at the phonon spectrum and its stability", "method": {"name": "harmonic phonons in a learned potential, starting from the crystal as relaxed in r²SCAN", "program": "the learned potential PET-OMat", "settings": {"potential": "PET-OMat"}, "run_in": "PET-OMat", "by_quantity": ["standard entropy: PET-OMat, harmonic, on a structure that the potential relaxed and DFT didn't, at 298 K", "heat capacity: PET-OMat, harmonic, at constant volume, on a structure that the potential relaxed and DFT didn't, at 298 K", "highest phonon at Γ without LO–TO splitting: PET-OMat, harmonic, on a structure that the potential relaxed and DFT didn't"], "in_general": "The potential, and not DFT, relaxes the crystal. Force constants come from moving each atom in a supercell. A potential has no electric fields or spins, so the LO–TO splitting is missing. In PET-MAD, 14 of 217 non-magnetic crystals known at room temperature have imaginary modes, and nine in ten of the stable ones' entropies lie within 8% of measured ones (CRC Handbook; Robie and Hemingway, 1995). The potential gives the forces, and no DFT is run. Our own scripts relax the crystal, and find the force constants and frequencies at the calculated wavevectors. phonopy interpolates, and the scripts sum over its modes."}, "notes": ["Dispersion: every mode's frequency in cm⁻¹ along three lines from Γ, in the reciprocal axes of the conventional cell, up to the wave that doubles the primitive cell. A point with * is interpolated."], "values": {"has_no_imaginary_phonon_by_a_learned_potential": true, "lowest_optical_phonon_at_Γ_(negative_if_imaginary)_by_a_learned_potential_in_cm⁻¹": 142, "highest_phonon_at_Γ_without_the_LO_shift_by_a_learned_potential_in_cm⁻¹": 442, "lowest_phonon_among_the_waves_that_double_the_cell_(negative_if_imaginary)_by_a_learned_potential_in_cm⁻¹": 67, "most_imaginary_phonon_(negative_or_0_if_there_is_none)_by_a_learned_potential_in_cm⁻¹": 0, "top_of_the_phonon_spectrum_by_a_learned_potential_in_cm⁻¹": 541, "mean_phonon_frequency_by_a_learned_potential_in_cm⁻¹": 277, "ratio_of_the_lowest_phonon_gap's_upper_edge_to_its_lower_(1_if_there_is_no_gap)_by_a_learned_potential": 1, "zero-point_energy_by_a_learned_potential_in_meV_per_atom": 51.5, "vibrational_entropy_at_298_K_by_a_learned_potential_in_J/(K·mol_of_atoms)": 22.4, "harmonic_heat_capacity_at_298_K_by_a_learned_potential_in_J/(K·mol_of_atoms)": 21.2}, "structure": {"origin_choice": 2, "cell": {"a": 5.158, "c": 10.728}, "sites": [["Li", "4a", 0, 0.25, 0.125], ["Y", "4b", 0, 0.25, 0.625], ["F", "16f", 0.1636, 0.0306, 0.7941]], "relaxed_in": "r²SCAN", "starting_structure": "a measured one from the Crystallography Open Database"}, "notes_on_the_results": {"notes": ["Harmonic phonons in the learned potential PET-OMat, which learned PBE, from moving each atom in a supercell at least 10 Å across. The potential itself relaxed the crystal, to 12.28 Å³ per atom, and every value here is for that structure, which DFT didn't relax. The potential has no electric fields, so a polar insulator's LO–TO splitting is missing, and the top of its spectrum may be too low.", "Stability: no mode is imaginary at the wavevectors that were calculated, and the interpolation finds none between them, though it can miss a weak instability to a uniform strain.", "At Γ the optical modes are at 142 (×2), 147, 151 (×2), 171, 189 (×2), 199, 227, 233, 235, 240, 272 (×2), 304 (×2), 310, 312 (×2), 338, 344, 351, 358 (×2), 363, 412, 414, 418 (×2), 432 and 442 (×2) cm⁻¹. The whole spectrum's top is 541 cm⁻¹.", "On the zone's boundary, where a wave doubles the cell, the lowest mode at each point is 67 cm⁻¹ at q = (1/2, 0, 1/2), 75 cm⁻¹ at q = (0, 0, 1) and 87 cm⁻¹ at q = (1/2, 1/2, 0). The softest has 50% of its kinetic energy on Y and 47% on F, and moves the atoms mostly perpendicular to c. F moves furthest. Here q is in the reciprocal axes of the conventional cell.", "The spectrum has no gap wider than 6 cm⁻¹.", "The mean frequency is 277 cm⁻¹. By element it is 378 for Li, 190 for Y and 274 for F. At 298 K the root-mean-square displacement along one axis, averaged over all directions, is 0.116 Å for Li, 0.077 Å for Y and 0.106 Å for F.", "The zero-point energy is 51.5 meV per atom, and the vibrational free energy, with it, is 21 meV per atom at 298 K, −77 at 600 K and −264 at 1000 K. At 298 K the entropy is 22.4 and the heat capacity at constant volume 21.2 J/(K·mol of atoms), which is 85% of 3R. These leave out anharmonicity, thermal expansion and any part of the electrons or spins.", "Along (ζ, 0, 0), ζ = 0: 0 (×3), 142 (×2), 147, 151 (×2), 171, 189 (×2), 199, 227, 233, 235, 240, 272 (×2), 304 (×2), 310, 312 (×2), 338, 344, 351, 358 (×2), 363, 412, 414, 418 (×2), 432, 442 (×2); ζ = 1/2*: 71, 83, 116, 124 (×2), 140, 168, 173, 182, 183, 194, 215, 218, 219, 245, 252, 272, 278, 284, 303, 310, 321, 332, 336, 337, 340, 345, 367, 374, 393, 412, 424, 432, 433, 484, 534; ζ = 1: 75 (×2), 100 (×2), 136 (×2), 163 (×2), 176 (×2), 184 (×2), 232 (×2), 248 (×2), 263 (×2), 301 (×2), 303 (×2), 329 (×2), 357 (×2), 358 (×2), 408 (×2), 423 (×2), 448 (×2), 494 (×2).", "Along (ζ, ζ, 0), ζ = 0: as above; ζ = 1/4*: 58, 72, 95, 137, 144, 146, 147, 163, 184, 186, 188, 205, 208, 213, 249, 252, 277, 278, 292, 301, 302, 314, 325, 339, 341, 342, 353, 376, 385, 397, 407, 413, 441, 447, 458, 475; ζ = 1/2: 87 (×2), 115 (×2), 136 (×2), 159 (×2), 177 (×2), 202 (×2), 214 (×2), 256 (×2), 283 (×2), 292 (×2), 304 (×2), 341 (×2), 354 (×2), 365 (×2), 382 (×2), 404 (×2), 451 (×2), 481 (×2).", "Along (0, 0, ζ), ζ = 0: as above; ζ = 1/2*: 48 (×2), 101, 114 (×2), 160, 162 (×2), 171 (×2), 172, 218, 218, 230, 250, 258, 268 (×2), 275, 302 (×2), 324 (×2), 331, 347, 357 (×2), 377, 393, 397, 420, 421 (×2), 445 (×2), 486; ζ = 1: 75 (×2), 100 (×2), 136 (×2), 163 (×2), 176 (×2), 184 (×2), 232 (×2), 248 (×2), 263 (×2), 301 (×2), 303 (×2), 329 (×2), 357 (×2), 358 (×2), 408 (×2), 423 (×2), 448 (×2), 494 (×2)."]}, "run_times": {"this_calculation": ["The learned potential PET-OMat, relaxation, and finite-displacement phonons in a supercell (96 atoms, 72 displacements): 35 s on 4 vCPUs (AMD EPYC).", "phonopy, phonon spectrum and thermal properties from given force constants (12 atoms): 3 s on 4 vCPUs (Intel Xeon).", "phonopy, phonon dispersion from given force constants (12 atoms): 2 s on 4 vCPUs (Intel Xeon).", "Together these used 2.7 vCPU-minutes."]}}